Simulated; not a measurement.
{"material": "Tl(0001) on B₂O₃(01−11) (trigonal boria structure)", "family": "metal films on oxides and halides", "design": {"metal": "Tl(0001)", "substrate": "B2O3(01-11)"}, "interface": "Tl(0001) on B₂O₃(01−11) (trigonal boria structure)", "metal_structure": "hcp", "model": "A clean film on a clean face, at 0 K. It is strained to a common cell with at least six of its atoms to a layer, and never to a smaller one or a multiple of that, even where the two lattices match, so it usually meets the face at many different sites. The work of adhesion is the work to part them, or twice the metal's surface energy if that is less. The contact angle follows from it by the Young–Dupré equation.", "method": "r²SCAN+rVV10 with PAW at 450 eV, in the DFT code. The learned potential PET-MAD searched for the face's reconstruction and the film's placing, and DFT relaxed the lowest that it found, with the ceramic's lower half held and the film's outer layers rigid. There is no dipole correction. Each material's crystal and surface energy, and an insulator's band edges, were calculated once beforehand, and aren't among this design's timed runs.", "check_against_measurements": {"summary": "The work of adhesion was compared with published wetting, mostly read at second hand (Harding 1970, Ogino 1973, Li 1992, Gladkikh 2015, and others). Nearly all is of liquid drops, whose works were divided by 0.78, the median ratio of the liquids' measured tensions to the calculated surface energies. On 46 pairs, changes were 0.73 J/m² off, against 0.84 for predicting none, but changes of substrate alone were no better than predicting none, and Fe, Co and Ni on silica came out about 1 J/m² too low. So the least change is supported only for a change of metal. A single contact angle, fitted to all pairs, does better, at 0.60. Pairs that reacted in the laboratory were left out, though some are allowed here, such as Ti on MgO. The angle was not scored, and the height and the barrier are unchecked. Three pairs that were found later, on Y₂O₃ and BaTiO₃, were missed by 0.4 to 0.6 J/m², and leave those figures nearly as they are. Only 16 of the listed crystals were compared, so the rest are unchecked, as are films of Sb, Bi and compounds.", "properties": {"work of adhesion": {"bar": "missed, with an error in a change of 0.73 J/m² where at most 0.45 was allowed, and 73% of signs right where 80% were needed", "least_change_taken_as_resolved": "0.8 J/m²"}}, "failed": {"a work of adhesion's change between two substrates": "an error in a change of 0.68 J/m², against a bar of 0.45 and 0.60 for predicting no change"}}, "known_limit": "The work to part is the strained film's, while the metal's surface energy is the unstrained one. The contact angle, the cap on the work of adhesion and any interface energy therefore mix the two, and may be biased where the strain changes the film's area by over 5%, as it does in this cell. The size of that bias wasn't calculated.", "warnings": ["To fit the cell, the film is strained by over 7% in one direction, far more than a thick film would hold. The work to part is that strained film's, while the metal's surface energy, which sets the contact angle and caps the work of adhesion, is the unstrained one."], "work_of_adhesion_J_per_m2": 0.28, "work_to_part_J_per_m2": 0.28, "work_to_part_before_sides_relax_J_per_m2": 0.28, "work_to_part_by_PET_MAD_J_per_m2": 0.24, "given_back_as_sides_relax_J_per_m2": {"film": 0.0, "ceramic": 0.0}, "contact_angle_degrees": 114, "metal_surface_energy_J_per_m2": 0.47, "ceramic_surface_energy_mean_of_both_faces_J_per_m2": 0.57, "first_layer_above_highest_ceramic_atom_angstrom": 2.89, "first_layer_to_nearest_ceramic_atom": {"Tl–O": {"least_angstrom": 3.11, "mean_angstrom": 3.49, "film_atoms": 8, "film_atoms_near_the_least": 5, "near_means_within_angstrom": 0.35}, "Tl–B": {"least_angstrom": 3.46, "mean_angstrom": 3.91, "film_atoms": 8, "film_atoms_near_the_least": 2, "near_means_within_angstrom": 0.35}}, "in_the_top_angstrom_of_a_cell_of_the_bare_face": "4 O and 3 B", "area_angstrom2": 78.1, "film_principal_strains": [0.0211, -0.0928], "angle_as_laid_between_film_shortest_in_plane_bond_and_face_shortest_repeat_degrees": 20.8, "k_mesh": [3, 3, 1], "electron_barrier_with_HSE06_edges_eV": 2.4, "ceramic_HSE06_gap_on_its_mesh_eV": 8.53, "barrier_range_over_the_middle_atoms_eV": 0.29, "barrier_definition": "The bulk's HSE06 conduction edge, lined up on the electrostatic potential at the slab's middle atoms, less the slab's r²SCAN+rVV10 Fermi level. The range is the span of those atoms' line-ups. That span is between single sites of a thin, relaxed slab, and isn't the mean's error. In 173 test designs the innermost atoms alone moved the mean by at most about 0.25 eV.", "bulk_HSE06_and_r2SCAN_edges_seconds_on_16_CPUs": 144, "crystals": ["B₂O₃ is indexed in P3121, with a = 4.324 Å, c = 8.221 Å, as DFT relaxed it. It started from the Crystallography Open Database's entry 1510796, which PET-MAD relaxed first."], "structure_relaxed_by_PET_MAD": {"cell_angstrom": [[-8.648, 0.0, 0.0], [-2.162, -9.034, 0.0], [0.0, 0.0, 31.766]], "elements": ["O", "O", "B", "B", "O", "O", "O", "O", "B", "B", "O", "O", "B", "B", "O", "O", "B", "B", "O", "O", "B", "B", "O", "O", "O", "O", "B", "B", "O", "O", "O", "O", "B", "B", "O", "O", "O", "O", "B", "B", "O", "O", "B", "B", "O", "O", "B", "B", "O", "O", "B", "B", "O", "O", "O", "O", "B", "B", "O", "O", "O", "O", "B", "B", "O", "O", "O", "O", "B", "B", "O", "O", "B", "B", "O", "O", "B", "B", "O", "O", "B", "B", "O", "O", "O", "O", "B", "B", "O", "O", "Tl", "Tl", "Tl", "Tl", "Tl", "Tl", "Tl", "Tl", "Tl", "Tl", "Tl", "Tl", "Tl", "Tl", "Tl", "Tl", "Tl", "Tl", "Tl", "Tl", "Tl", "Tl", "Tl", "Tl", "Tl", "Tl", "Tl", "Tl", "Tl", "Tl", "Tl", "Tl"], "positions_angstrom": [[-4.714, -7.38, 5.5], [-9.038, -7.38, 5.5], [-4.133, -8.528, 5.929], [-8.457, -8.528, 5.929], [-6.943, -0.705, 5.776], [-2.619, -0.705, 5.776], [-6.168, -5.652, 6.043], [-1.844, -5.652, 6.043], [-5.274, -6.573, 6.46], [-9.598, -6.573, 6.46], [-3.696, -4.31, 6.381], [-8.02, -4.31, 6.381], [-6.655, -4.462, 6.436], [-2.331, -4.462, 6.436], [-3.024, -8.466, 6.755], [-7.348, -8.466, 6.755], [-4.484, -3.27, 6.763], [-8.808, -3.27, 6.763], [-5.856, -3.382, 6.752], [-1.533, -3.382, 6.752], [-7.208, -1.299, 6.985], [-2.884, -1.299, 6.985], [-3.982, -2.08, 7.182], [-8.306, -2.08, 7.182], [-4.968, -6.821, 7.79], [-9.291, -6.821, 7.79], [-3.332, -8.99, 7.98], [-7.656, -8.99, 7.98], [-6.537, -0.85, 8.108], [-2.213, -0.85, 8.108], [-6.629, -5.603, 8.932], [-2.305, -5.603, 8.932], [-5.557, -6.456, 8.971], [-9.881, -6.456, 8.971], [-2.628, -8.581, 9.068], [-6.951, -8.581, 9.068], [-3.997, -4.143, 9.532], [-8.321, -4.143, 9.532], [-7.285, -4.939, 9.93], [-2.962, -4.939, 9.93], [-5.85, -2.801, 9.938], [-1.526, -2.801, 9.938], [-4.488, -2.956, 9.995], [-8.811, -2.956, 9.995], [-4.977, -6.872, 10.154], [-9.301, -6.872, 10.154], [-6.649, -1.735, 10.255], [-2.325, -1.736, 10.255], [-8.011, -1.895, 10.341], [-3.687, -1.896, 10.343], [-2.926, -8.844, 10.382], [-7.25, -8.843, 10.382], [-6.141, -0.578, 10.795], [-1.818, -0.578, 10.794], [-6.946, -5.153, 11.249], [-2.622, -5.151, 11.248], [-5.531, -7.324, 11.323], [-9.853, -7.325, 11.323], [-6.584, -8.19, 11.389], [-2.259, -8.191, 11.39], [-4.356, -3.845, 12.24], [-8.682, -3.846, 12.234], [-3.317, -4.749, 12.325], [-7.644, -4.75, 12.326], [-4.942, -6.953, 12.523], [-9.266, -6.956, 12.525], [-6.121, -2.64, 13.204], [-1.798, -2.632, 13.184], [-5.018, -3.416, 13.363], [-9.348, -3.414, 13.352], [-7.989, -1.339, 13.63], [-3.666, -1.336, 13.628], [-6.615, -1.451, 13.622], [-2.293, -1.447, 13.61], [-7.332, -5.287, 13.556], [-3.0, -5.29, 13.554], [-4.467, -0.26, 13.929], [-0.144, -0.263, 13.921], [-5.828, -0.417, 14.028], [-1.504, -0.412, 14.014], [-5.249, -7.192, 13.834], [-9.574, -7.187, 13.838], [-6.145, -8.092, 14.304], [-10.467, -8.096, 14.308], [-4.745, -4.032, 14.575], [-9.081, -4.022, 14.569], [-4.093, -5.237, 14.379], [-8.432, -5.23, 14.377], [-4.674, -6.389, 14.816], [-9.016, -6.378, 14.819], [-2.265, -4.762, 17.575], [-4.997, -7.037, 17.666], [-2.562, -1.379, 17.671], [-7.944, -5.908, 17.926], [-7.698, -9.274, 17.668], [-5.264, -3.636, 17.694], [-10.66, -8.12, 17.459], [-8.241, -2.512, 17.579], [-1.347, -3.256, 20.578], [-4.06, -5.488, 20.606], [-3.767, -8.893, 20.617], [-7.008, -4.308, 20.704], [-6.75, -7.747, 20.697], [-4.3, -2.086, 20.64], [-9.768, -6.648, 20.642], [-9.455, -10.006, 20.586], [-2.072, -4.814, 23.507], [-4.774, -7.073, 23.507], [-2.342, -1.427, 23.507], [-7.747, -5.944, 23.507], [-7.477, -9.332, 23.507], [-5.044, -3.685, 23.507], [-10.449, -8.202, 23.507], [-8.017, -2.556, 23.507], [-1.261, -2.932, 26.266], [-3.964, -5.191, 26.266], [-3.693, -8.579, 26.266], [-6.936, -4.062, 26.266], [-6.666, -7.45, 26.266], [-4.234, -1.803, 26.266], [-9.638, -6.32, 26.266], [-9.368, -9.708, 26.266]]}, "structure_relaxed_by_DFT": {"cell_angstrom": [[-8.648, 0.0, 0.0], [-2.162, -9.034, 0.0], [0.0, 0.0, 31.766]], "elements": ["O", "O", "B", "B", "O", "O", "O", "O", "B", "B", "O", "O", "B", "B", "O", "O", "B", "B", "O", "O", "B", "B", "O", "O", "O", "O", "B", "B", "O", "O", "O", "O", "B", "B", "O", "O", "O", "O", "B", "B", "O", "O", "B", "B", "O", "O", "B", "B", "O", "O", "B", "B", "O", "O", "O", "O", "B", "B", "O", "O", "O", "O", "B", "B", "O", "O", "O", "O", "B", "B", "O", "O", "B", "B", "O", "O", "B", "B", "O", "O", "B", "B", "O", "O", "O", "O", "B", "B", "O", "O", "Tl", "Tl", "Tl", "Tl", "Tl", "Tl", "Tl", "Tl", "Tl", "Tl", "Tl", "Tl", "Tl", "Tl", "Tl", "Tl", "Tl", "Tl", "Tl", "Tl", "Tl", "Tl", "Tl", "Tl", "Tl", "Tl", "Tl", "Tl", "Tl", "Tl", "Tl", "Tl"], "positions_angstrom": [[-4.714, -7.38, 5.5], [-9.038, -7.38, 5.5], [-4.133, -8.528, 5.929], [-8.457, -8.528, 5.929], [-6.943, -0.705, 5.776], [-2.619, -0.705, 5.776], [-6.168, -5.652, 6.043], [-1.844, -5.652, 6.043], [-5.274, -6.573, 6.46], [-9.598, -6.573, 6.46], [-3.696, -4.31, 6.381], [-8.02, -4.31, 6.381], [-6.655, -4.462, 6.436], [-2.331, -4.462, 6.436], [-3.024, -8.466, 6.755], [-7.348, -8.466, 6.755], [-4.484, -3.27, 6.763], [-8.808, -3.27, 6.763], [-5.856, -3.382, 6.752], [-1.533, -3.382, 6.752], [-7.208, -1.299, 6.985], [-2.884, -1.299, 6.985], [-3.982, -2.08, 7.182], [-8.306, -2.08, 7.182], [-4.968, -6.821, 7.79], [-9.291, -6.821, 7.79], [-3.332, -8.99, 7.98], [-7.656, -8.99, 7.98], [-6.537, -0.85, 8.108], [-2.213, -0.85, 8.108], [-6.629, -5.603, 8.932], [-2.305, -5.603, 8.932], [-5.557, -6.456, 8.971], [-9.881, -6.456, 8.971], [-2.628, -8.581, 9.068], [-6.951, -8.581, 9.068], [-3.997, -4.143, 9.532], [-8.321, -4.143, 9.532], [-7.285, -4.939, 9.93], [-2.962, -4.939, 9.93], [-5.85, -2.801, 9.938], [-1.526, -2.801, 9.938], [-4.488, -2.956, 9.995], [-8.811, -2.956, 9.995], [-4.977, -6.872, 10.154], [-9.301, -6.872, 10.154], [-6.648, -1.737, 10.272], [-2.324, -1.736, 10.27], [-8.013, -1.886, 10.317], [-3.689, -1.885, 10.316], [-2.93, -8.832, 10.393], [-7.254, -8.832, 10.393], [-6.145, -0.573, 10.788], [-1.821, -0.574, 10.787], [-6.946, -5.156, 11.238], [-2.625, -5.158, 11.239], [-5.537, -7.298, 11.34], [-9.859, -7.3, 11.338], [-6.594, -8.169, 11.386], [-2.269, -8.171, 11.386], [-4.35, -3.83, 12.206], [-8.673, -3.83, 12.208], [-3.316, -4.735, 12.331], [-7.636, -4.733, 12.329], [-4.949, -6.922, 12.518], [-9.267, -6.926, 12.514], [-6.126, -2.612, 13.14], [-1.802, -2.616, 13.15], [-5.026, -3.392, 13.332], [-9.348, -3.394, 13.335], [-8.004, -1.321, 13.59], [-3.681, -1.321, 13.592], [-6.63, -1.434, 13.588], [-2.308, -1.434, 13.585], [-7.32, -5.264, 13.55], [-3.002, -5.261, 13.554], [-4.478, -0.242, 13.916], [-0.155, -0.241, 13.902], [-5.843, -0.394, 13.98], [-1.52, -0.386, 13.955], [-5.255, -7.163, 13.846], [-9.572, -7.168, 13.842], [-6.155, -8.074, 14.276], [-10.478, -8.074, 14.269], [-4.768, -3.995, 14.536], [-9.084, -4.004, 14.536], [-4.096, -5.197, 14.401], [-8.418, -5.208, 14.388], [-4.69, -6.356, 14.805], [-9.004, -6.365, 14.802], [-2.251, -4.714, 17.289], [-4.979, -6.976, 17.836], [-2.528, -1.356, 17.454], [-7.932, -5.698, 17.994], [-7.62, -9.134, 17.909], [-5.199, -3.528, 17.926], [-10.623, -8.056, 17.585], [-8.156, -2.349, 17.527], [-1.293, -3.39, 20.269], [-3.928, -5.492, 20.599], [-3.717, -8.99, 20.472], [-6.932, -4.348, 20.758], [-6.666, -7.724, 20.735], [-4.168, -2.065, 20.664], [-9.714, -6.76, 20.556], [-9.399, -10.114, 20.591], [-2.141, -4.834, 23.383], [-4.843, -7.092, 23.383], [-2.411, -1.446, 23.383], [-7.816, -5.963, 23.383], [-7.546, -9.351, 23.383], [-5.114, -3.705, 23.383], [-10.518, -8.222, 23.383], [-8.086, -2.576, 23.383], [-1.33, -2.952, 26.142], [-4.033, -5.21, 26.142], [-3.762, -8.598, 26.142], [-7.005, -4.081, 26.142], [-6.735, -7.469, 26.142], [-4.303, -1.823, 26.142], [-9.708, -6.34, 26.142], [-9.437, -9.728, 26.142]]}, "run_times": ["search of a film's placings with PET-MAD (122 atoms): 99 s on 16 vCPUs (AMD EPYC).", "r²SCAN+rVV10 relaxation of a slab, 5 runs (32 to 122 atoms): 28 to 217 s each on 16 vCPUs (AMD EPYC).", "r²SCAN+rVV10 levels of a slab (122 atoms): 114 s on 16 vCPUs (AMD EPYC)."]}